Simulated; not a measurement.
{"formula": "Gd4GaSbS9", "space_group": "Aea2", "property": "the gap and the moments in a hybrid functional", "method": {"name": "a hybrid functional, starting from the crystal as relaxed in r²SCAN", "program": "dft", "settings": {"hybrid": "r2SCAN0"}, "run_in": "r²SCAN0", "as_run": ["The DFT code calculated the crystal as relaxed in r²SCAN, with no atom moved and in its magnetic order, in r²SCAN0, which has 25% exact exchange at every range, with the rest of exchange and correlation from r²SCAN."], "in_general": "Bands and any moments are made self-consistent in the hybrid from the ground state's magnetic order, with atoms held and without spin–orbit coupling. The less a crystal screens, the more exact exchange it needs. In our tests against 125 nonmagnetic solids' measured gaps, HSE06 was mostly nearer where PBE0 gave under 5 eV, which averaged 0.5 too wide. PBE0 was nearer above. Beyond 6.5 eV both fell short. The DFT code gives the levels and the moments, and our own scripts find the band edges among them."}, "notes": ["The DFT code calculated the crystal as relaxed in r²SCAN, with no atom moved and in its magnetic order, in r²SCAN0, which has 25% exact exchange at every range, with the rest of exchange and correlation from r²SCAN."], "values": {"band_gap_by_r²SCAN0_in_eV": 4.02}, "structure": {"cell": {"a": 13.603, "b": 13.979, "c": 14.227}, "sites": [["Gd", "8b", 0.0995, 0.1719, 0], ["Gd", "8b", 0.1041, 0.1102, 0.4509], ["Gd", "8b", 0.185, 0.1661, 0.718], ["Gd", "8b", 0.1878, 0.3906, 0.4909], ["Ga", "8b", 0.0909, 0.3951, 0.227], ["Sb", "8b", 0.1141, 0.4213, 0.7633], ["S", "4a", 0, 0, 0.0069], ["S", "4a", 0, 0, 0.6359], ["S", "8b", 0.011, 0.1925, 0.8198], ["S", "8b", 0.0697, 0.2536, 0.5747], ["S", "8b", 0.0812, 0.0936, 0.2543], ["S", "8b", 0.0997, 0.4097, 0.935], ["S", "8b", 0.1882, 0.3019, 0.1324], ["S", "8b", 0.1977, 0.4865, 0.3143], ["S", "8b", 0.2451, 0.2326, 0.3861], ["S", "8b", 0.247, 0.0581, 0.0702]], "relaxed_in": "r²SCAN", "starting_structure": "a measured one from the Crystallography Open Database"}, "notes_on_the_results": {"notes": ["Band gap (r²SCAN0): 4.02 eV, indirect, from a point near k = (0.36, 0.02, 0) to the zone-boundary point k = (0, 0, 1). The least direct gap is 4.09 eV, at a point near k = (0.36, 0.02, 0). r²SCAN's own gap is 2.48 eV, and its least direct gap is 2.54 eV. Here k is in the reciprocal axes of the conventional cell.", "Moments in r²SCAN0: Gd1 7.01 (6.97 before), Gd2 7.01 (6.96 before), Gd3 7.01 (6.97 before), Gd4 7.01 (6.97 before) μB, with a net moment of 0.00 μB per formula unit."]}, "run_times": {"this_calculation": ["r²SCAN0 single point with band energies (60 atoms, 4 k-points, bands at 2 k-points, spin-polarised): 7.6 min on 32 vCPUs (Intel Xeon)."]}}